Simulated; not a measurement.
{"formula": "CeZnSn", "space_group": "P6_3/mmc", "property": "relaxed structure and formation energy", "method": {"name": "r²SCAN", "program": "dft", "known_error": "On alloys and other crystals with few anions or none in our tests, it missed measured formation enthalpies by 0.05 eV per atom and volumes by 1.5% on average."}, "notes": ["A learned potential took the relaxation's first steps, and DFT finished it. No distortion of lower symmetry was looked for, except any that an order of spins or orbitals brings, so the crystal may be unstable against one.", "The values with spin–orbit coupling rest on a further run, with no atom moved and the spins started along c. All the others leave it out.", "The hull is built from a list of measured and predicted phases of these elements, in the same method. Most of those were relaxed by a learned potential and then loosely by DFT, which in a few left the potential's cell as it was.", "A label such as Ce1 counts that element's sites, in the structure's order.", "The formation energy is relative to fcc Ce, hcp Zn and grey Sn.", "r²SCAN leaves the 4f electron of trivalent Ce at the Fermi level, which can make an insulator a metal. A partly filled 4f shell has several states in r²SCAN, and a calculation can end in one that is up to 0.1 eV per atom above the lowest. r²SCAN puts grey tin, the reference for Sn, about 0.1 eV per atom too far below white tin, the metal (against the real difference in Mehl et al., arXiv:2010.07168). So a metal's formation energy can be about 0.1 eV too high for each Sn atom, as our fit to measured intermetallics also finds, with a wide scatter. That changes its energy above the hull only where elemental Sn is a competing phase.", "r²SCAN can give a metal moments that are too large, or that the real one lacks, and can choose the wrong order.", "The moment on Ce is the spin alone, without the orbital moment, which opposes the spin and is usually larger."], "caution": "Some of these results are doubtful; see the notes after them.", "structure": {"cell": {"a": 4.561, "c": 16.997}, "sites": [["Ce", "2a", 0, 0, 0], ["Ce", "2b", 0, 0, 0.25], ["Zn", "4f", "1/3", "2/3", 0.1582], ["Sn", "4f", "1/3", "2/3", 0.6173]], "relaxed_in": "r²SCAN", "before_relaxation": {"source": "a calculated one from the Materials Project", "space_group": "P6_3/mmc", "cell": {"a": 4.559, "c": 16.982}, "sites": [["Ce", "2a", 0, 0, 0], ["Ce", "2b", 0, 0, 0.25], ["Zn", "4f", "1/3", "2/3", 0.158], ["Sn", "4f", "1/3", "2/3", 0.6173]]}}, "values": {"formation_energy_eV_per_atom": -0.695, "energy_above_hull_meV_per_atom": 0, "cohesive_energy_eV_per_atom": 3.6, "band_gap_eV": 0.0, "states_at_fermi_level_per_eV_per_atom": 0.12, "unenhanced_sommerfeld_coefficient_mJ_per_K2_per_mol_of_atoms": 0.28, "density_g_per_cm3": 7.03, "volume_Å3_per_atom": 25.52, "magnetic_order": "antiferromagnetic", "kind_of_order_is_decided_in_this_method": false, "net_moment_μB_per_formula_unit": 0.0, "formation_energy_with_spin_orbit_eV_per_atom": -0.693, "band_gap_with_spin_orbit_eV": 0.0, "states_at_fermi_level_with_spin_orbit_per_eV_per_atom": 0.14, "dimensions_of_bonding": 3, "is_polar": false, "nearest_neighbours_Å": {"Zn–Sn": 2.72, "Ce–Zn": 3.06, "Ce–Sn": 3.3}, "neighbours": {"Ce1": "6 Sn at 3.30 Å and 6 Zn at 3.76 Å", "Ce2": "6 Zn at 3.06 Å and 6 Sn at 3.47 Å", "Zn": "3 Sn at 2.72 Å, 6 Ce (3 at 3.06 and 3 at 3.76 Å) and 1 Zn at 3.12 Å", "Sn": "3 Zn at 2.72 Å and 6 Ce (3 at 3.30 and 3 at 3.47 Å)"}, "lowest_mixture_of_other_formulas": [{"formula": "Ce2Zn5Sn", "space_group": "Cmcm", "share_of_atoms": 0.533, "formation_energy_eV_per_atom": -0.475, "structure_is_from": "the Materials Project"}, {"formula": "Ce2Sn3", "space_group": "P-1", "share_of_atoms": 0.333, "formation_energy_eV_per_atom": -0.746, "structure_is_from": "the Materials Project"}, {"formula": "CeSn", "space_group": "Pnma", "share_of_atoms": 0.133, "formation_energy_eV_per_atom": -0.793, "structure_is_by_analogy": true}], "energy_above_that_mixture_meV_per_atom": -87}, "notes_on_the_results": {"notes": ["The states at the Fermi level are averaged over about 0.1 eV. Its bands overlap so little that this average may be what gives it most of them, so they and the Sommerfeld coefficient are only rough.", "Learned potentials relaxed some other structures of this formula and put them higher, and DFT didn't calculate them. The nearest are in space groups P-6m2 and Pnma, and are estimated to lie about 65 and 90 meV per atom higher.", "The relaxed crystal is itself among the listed phases, one from the Materials Project, and the Materials Project or the COD lists a sample in its space group.", "The magnetic order is undecided, since the lowest states are too close to rank with confidence.", "In its magnetic order, a distortion shifts atoms by up to 0.01 Å, which is averaged out in the structure that is given.", "It has no gap, as the valence and conduction bands overlap, by at least 0.19 eV.", "With spin–orbit coupling it has no gap, as the valence and conduction bands overlap by at least 0.23 eV. Without it there is none, as they overlap by at least 0.19 eV. The two overlaps come from different k-points, so a change in them needn't all be the coupling's."]}, "run_times": {"relaxation_and_ground_state": ["r²SCAN single point, 4 runs (12 atoms): from 49 s (243 k-points, light settings) to 97 s (243 k-points, spin-polarised, light settings) on 4 vCPUs (AMD EPYC), summing to 4.9 min.", "r²SCAN single point, 13 runs (spin-polarised): from 34 s (12 atoms, 300 k-points, light settings) to 9.8 min (24 atoms, 150 k-points, light settings) on 16 vCPUs, summing to 49 min.", "r²SCAN relaxation, 6 runs (spin-polarised): from 1.9 min (12 atoms, 192 k-points, 8 steps) to 26 min (24 atoms, 216 k-points, 5 steps) on 16 vCPUs (AMD EPYC), summing to 92 min.", "r²SCAN single point with band energies, 2 runs (24 atoms, 216 k-points, spin-polarised): 12 min (bands at 21 k-points) and 16 min (bands at 108 k-points) on 16 vCPUs (AMD EPYC).", "r²SCAN single point with density of states (24 atoms, 30 k-points, 240-point k-mesh for the density of states, spin-polarised): 7.3 min on 16 vCPUs (AMD EPYC).", "r²SCAN+SOC single point with density of states (24 atoms, 30 k-points, 240-point k-mesh for the density of states): 89 min on 16 vCPUs (AMD EPYC).", "r²SCAN+SOC single point with band energies (24 atoms, 30 k-points, bands at 14 k-points): 73 min on 16 vCPUs (AMD EPYC).", "Together these used 90 vCPU-hours."]}}